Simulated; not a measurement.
{"formula": "TaMnCoGa", "space_group": "F-43m", "property": "elastic stiffness", "method": {"name": "r²SCAN, from the stresses under strains of about 1% with the atoms relaxed, at 0 K", "program": "dft", "known_error": "In our tests of r²SCAN on semiconductors and insulators without moments, the bulk modulus was typically 6% from the measured one (167 crystals), and the shear modulus 4%, mostly too high (57)."}, "notes": ["The constants are the independent ones, in Voigt's notation.", "The first three moduli are a polycrystal's, as Hill's means of Reuss's and Voigt's bounds, and they give the sound speeds and the Debye temperature. The hydrostatic bulk modulus is a single crystal's, in the limit of zero pressure. The minimum conductivity is Cahill's estimate of what vibrations alone would carry in the same solid fully disordered, at high temperature, and isn't the crystal's.", "An elastically stable crystal can still have unstable vibrations.", "The values leave out spin–orbit coupling.", "The remaining notes are on the crystal's structure and ground state.", "r²SCAN puts the magnetic metals Cr, Fe and Co too low in energy beside many of their compounds, so one that has been made can seem unstable, most of all where that element is among its competing phases.", "In an intermetallic compound, boride, carbide or silicide of a transition metal, the gap in r²SCAN can be too wide as well as too narrow."], "values": {"bulk_modulus_GPa": 233, "shear_modulus_GPa": 132, "young_modulus_GPa": 334, "poisson_ratio": 0.26, "elastically_stable": true, "elastic_constants_GPa": {"C11": 389, "C12": 155, "C44": 144}, "density_g_per_cm3": 11.8, "hydrostatic_bulk_modulus_GPa": 233, "bulk_modulus_bounds_GPa": [233, 233], "shear_modulus_bounds_GPa": [132, 133], "universal_anisotropy_index": 0.05, "bulk_over_shear_modulus": 1.76, "young_moduli_along_x_y_z_GPa": [301, 301, 301], "linear_compressibilities_along_x_y_z_per_TPa": [1.43, 1.43, 1.43], "longitudinal_sound_speed_km_per_s": 5.89, "transverse_sound_speed_km_per_s": 3.35, "mean_sound_speed_km_per_s": 3.72, "debye_temperature_K": 473, "minimum_lattice_thermal_conductivity_W_per_m_K": 1.3}, "structure": {"cell": {"a": 5.894}, "sites": [["Ta", "4a", 0, 0, 0], ["Mn", "4c", 0.25, 0.25, 0.25], ["Co", "4d", 0.75, 0.75, 0.75], ["Ga", "4b", 0.5, 0.5, 0.5]], "relaxed_in": "r²SCAN", "starting_structure": "a calculated one from the Open Quantum Materials Database"}, "ground_state": {"method": "r²SCAN", "program": "dft", "energy_above_hull_meV_per_atom": 139, "magnetic_order": "none"}, "run_times": {"this_property": ["r²SCAN relaxation in a fixed cell for the elastic constants, 2 runs (4 atoms, 18×18×18 k-mesh, 4 steps): 70 to 95 s each on 16 vCPUs (AMD EPYC)."]}}